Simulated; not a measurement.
{"formula": "InGaAs2", "space_group": "I-42d", "property": "Seebeck coefficient against doping and temperature", "of": {"carriers": "holes"}, "method": {"name": "Boltzmann equation at a constant relaxation time, on r²SCAN's bands with spin–orbit coupling and without rVV10", "program": "The DFT code and BoltzTraP2 26.3.1", "known_error": "In our tests on 18 doped crystals with gaps under 1 eV in r²SCAN, it missed 76 measured coefficients by 24 μV/K in the median, and nine in ten by under 100."}, "notes": ["BoltzTraP2 interpolated the bands from 142 k-points that symmetry leaves distinct, and misses further points near the edges by about 2 meV.", "The undoped values hang on the gap, and the coefficient above all on the assumption that electrons and holes have the same relaxation time. At 300 and 600 K they hold only for a perfect crystal, since a real one's defects can outnumber so few carriers. At 300 K the coefficient can be tens of μV/K off, since the sums count no state over 18 kT from the Fermi level.", "Each mass is that of one parabolic band with as many holes and the same conductivity or Seebeck coefficient. Those are of the holes alone, and count the undoped crystal's own among them.", "The values without an axis are for grains of all orientations side by side.", "While one sign of carrier conducts, the coefficient depends on how the relaxation time changes with energy, and not on its length. The second set of values has scattering in proportion to the density of states, which in doped crystals missed measurements by more, nearly always falling short, and sometimes had the wrong sign.", "Doping only moves the Fermi level in the static crystal's bands, which is crude at 10²¹ per cm³. Phonon drag and polarons are left out, and whether the crystal can be so doped or so heated isn't calculated."], "caution": "Some of these results are doubtful; see the notes after them.", "structure": {"cell": {"a": 5.875, "c": 11.654}, "sites": [["In", "4a", 0, 0, 0], ["Ga", "4b", 0, 0, 0.5], ["As", "8d", 0.2757, 0.25, 0.125]], "relaxed_in": "r²SCAN+rVV10", "starting_structure": "a calculated one from the Alexandria database"}, "values": {"net_doping_per_cm3": [1e+18, 1e+19, 1e+20, 1e+21], "seebeck_coefficient_microvolt_per_K": {"300 K": [440, 249, 100, 40], "600 K": [498, 357, 183, 76], "900 K": [-17, 400, 245, 107]}, "seebeck_coefficient_with_scattering_by_density_of_states_microvolt_per_K": {"300 K": [370, 185, 51, 20], "600 K": [-340, 239, 109, 38], "900 K": [-257, -228, 138, 56]}, "seebeck_coefficient_by_axis_microvolt_per_K": {"a": {"300 K": [441, 249, 100, 41], "600 K": [498, 357, 183, 77], "900 K": [-18, 401, 246, 108]}, "c": {"300 K": [439, 248, 100, 38], "600 K": [499, 357, 182, 74], "900 K": [-15, 399, 243, 106]}}, "conductivity_over_relaxation_time_1e18_per_ohm_m_s": {"300 K": [0.063, 0.63, 5.8, 51], "600 K": [0.062, 0.58, 5.6, 50], "900 K": [0.21, 0.57, 5.4, 50]}, "conductivity_over_relaxation_time_by_axis_1e18_per_ohm_m_s": {"a": {"300 K": [0.062, 0.62, 5.7, 50], "600 K": [0.061, 0.57, 5.5, 50], "900 K": [0.2, 0.56, 5.3, 50]}, "c": {"300 K": [0.065, 0.64, 5.9, 51], "600 K": [0.063, 0.6, 5.7, 51], "900 K": [0.21, 0.58, 5.5, 50]}}, "undoped_seebeck_coefficient_microvolt_per_K": {"300 K": -601, "600 K": -287, "900 K": -185}, "undoped_seebeck_coefficient_with_scattering_by_density_of_states_microvolt_per_K": {"300 K": -689, "600 K": -320, "900 K": -201}, "undoped_seebeck_coefficient_by_axis_microvolt_per_K": {"a": {"300 K": -602, "600 K": -288, "900 K": -186}, "c": {"300 K": -599, "600 K": -285, "900 K": -184}}, "undoped_conductivity_over_relaxation_time_1e18_per_ohm_m_s": {"300 K": 0.00024, "600 K": 0.044, "900 K": 0.31}, "undoped_conductivity_over_relaxation_time_by_axis_1e18_per_ohm_m_s": {"a": {"300 K": 0.00024, "600 K": 0.044, "900 K": 0.3}, "c": {"300 K": 0.00024, "600 K": 0.045, "900 K": 0.31}}, "undoped_carriers_of_each_sign_per_cm3": {"300 K": 300000000000000.0, "600 K": 6.8e+16, "900 K": 5.8e+17}, "fermi_level_below_the_valence_band_top_eV": {"300 K": [-0.06, 0.0, 0.11, 0.37], "600 K": [-0.19, -0.07, 0.08, 0.36], "900 K": [-0.33, -0.16, 0.04, 0.35]}, "conductivity_mass_in_electron_masses": {"300 K": [0.45, 0.45, 0.49, 0.56], "600 K": [0.48, 0.48, 0.51, 0.56], "900 K": [0.51, 0.51, 0.52, 0.56]}, "seebeck_mass_in_electron_masses": {"300 K": [0.66, 0.67, 0.78, 1.3], "600 K": [0.79, 0.8, 0.89, 1.3], "900 K": [0.94, 0.95, 1.0, 1.3]}, "highest_power_factor_over_relaxation_time_1e10_W_per_m_K2_s": {"300 K": 8.1, "600 K": 29, "900 K": 57}, "doping_at_that_power_factor_per_cm3": {"300 K": 9e+20, "600 K": 1e+21, "900 K": 1e+21}, "seebeck_coefficient_at_that_power_factor_microvolt_per_K": {"300 K": 41, "600 K": 76, "900 K": 107}, "with_a_coefficient_of_at_least_100_microvolt_per_K": {"highest_power_factor_over_relaxation_time_1e10_W_per_m_K2_s": {"300 K": 5.8, "600 K": 27}, "doping_at_that_power_factor_per_cm3": {"300 K": 1e+20, "600 K": 5e+20}, "seebeck_coefficient_at_that_power_factor_microvolt_per_K": {"300 K": 100, "600 K": 100}}, "gap_of_these_bands_eV": 0.43}, "ground_state": {"method": "r²SCAN+rVV10", "program": "dft", "energy_above_hull_meV_per_atom": 8, "magnetic_order": "none"}, "notes_on_the_results": {"notes": ["The undoped crystal's own electrons and holes change the coefficient by 10 μV/K or more up to 10¹⁸ per cm³ at 600 K and up to 10¹⁹ at 900 K, and the second set's often at heavier doping and lower temperature too. Those values, of which some even have their sign reversed, hang on the gap, and on giving electrons and holes the same relaxation time. r²SCAN usually makes a gap too narrow. HSE06 gives these bands a gap of 0.80 eV.", "The bands have a gap of 0.43 eV, against a gap of 0.53 eV without spin–orbit coupling.", "Within 0.3 eV of their top, the valence bands have maxima at Γ (one valley, shared by 2 bands).", "The highest power factor is sought among the dopings of 10¹⁷ to 10²¹ per cm³ that give the coefficient the carriers' own sign, and leave the Fermi level within 0.5 eV of the gap. At 600 and 900 K it is still rising at one of those limits. At 300 and 600 K its coefficient is under 100 μV/K in size, so the carriers' own conduction of heat would leave a poor thermoelectric.", "The remaining notes are on the crystal's structure and ground state.", "Only estimates put some other structures of this formula higher, so one may still be lower. They rest partly on a stored DFT result in the DFT code's r²SCAN, shifted by a fit to the scale of the DFT code's r²SCAN+rVV10, and partly on a structure that a learned potential relaxed, and DFT didn't.", "At its size, the gap in r²SCAN+rVV10 is typically 20 to 40% too narrow, by our tests, and can be under half the real one."]}, "run_times": {"this_property": ["r²SCAN single point, 2 runs (8 atoms): 7 s (75 k-points) and 13 s (200 k-points) on 4 vCPUs (AMD EPYC).", "r²SCAN single point with band energies, 2 runs (8 atoms, 147 k-points): 11 s (bands at 3 k-points) and 21 s (bands at 70 k-points) on 4 vCPUs (AMD EPYC).", "r²SCAN+SOC single point with band energies, 4 runs (8 atoms, 5×5×5 k-mesh): from 16 s (bands at 16 k-points) to 30 s (bands at 72 k-points) on 16 vCPUs (AMD EPYC), summing to 80 s.", "BoltzTraP2, band interpolation and Boltzmann transport (8 atoms, 10 bands, 142 irreducible k-points): 9 s on 4 vCPUs (Intel Xeon).", "BoltzTraP2, band interpolation and search for valleys (8 atoms, 10 bands, 142 irreducible k-points): 9 s on 4 vCPUs (Intel Xeon).", "Together these used 26 vCPU-minutes."]}}